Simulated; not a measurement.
{"formula": "La2HBr3", "space_group": "C2/m", "property": "orbital make-up of the electronic states", "method": {"name": "r²SCAN+rVV10, with Löwdin's projections of the states", "program": "our DFT code", "known_error": "In our tests on 61 crystals, our DFT code and VASP agreed within 0.05 eV on a centre and 1 point on a share nine times in ten, but another choice of orbitals often changes a share by 10 to 60% of itself, and typically moves a centre by 0.1 eV, or by 0.3 for an early metal's d and 0.7 for a metal's p."}, "notes": ["Our DFT code projects the states on free atoms' orbitals, made orthogonal by Löwdin's method, and our own script averages over energy, so counts and shares are approximate.", "A shell's centre is the mean energy of the middle 80% of its filled states, over all its element's atoms, and its marks are the means around their 10% and 90% points. Its count includes its share of the bonds, so a formally empty shell has one too.", "Energies are from the valence-band top, and states are counted down to −12 eV, or −17 for La 5d and Br 4p. A shell may have gaps between its marks, so its centre is a mean and needn't be a level. Weight in a distant band can pull a mark far out, and the centre too.", "The shares of the highest filled and the lowest empty state are means over any states that are degenerate with them. Those within 0.3 eV can differ, since a flatter band nearby can outweigh that state.", "The rest of the states lies in shells that aren't named, such as most elements' outer s, or in no orbital, as between the atoms. Most metals' empty p shells aren't projected on, so their neighbours' counts and shares take in part of that weight.", "The d shell of La is wide enough to take in part of the neighbours' states, so its weight in the filled states can be too high.", "The f shell of La is empty in the free atom, so its count is mixed in from other states, and its weight in the filled states depends much on the projection.", "r²SCAN puts the empty f levels of La too low, so their share of the lowest empty states can be too high.", "These states are calculated without spin–orbit coupling, which would split Br 4p.", "The remaining notes are on the crystal's structure and ground state.", "r²SCAN+rVV10 can choose the wrong magnetic order, or give one to a crystal that really has none."], "caution": "The crystal's structure or ground state is in some doubt; see the notes after the results.", "values": {"filled_shells": {"La 5d": {"electrons_per_atom": 1.9, "centre_eV": -3.51, "lower_mark_eV": -7.0, "upper_mark_eV": -0.2}, "La 4f": {"electrons_per_atom": 0.2, "centre_eV": -2.81, "lower_mark_eV": -5.5, "upper_mark_eV": -0.1}, "H 1s": {"electrons_per_atom": 1.1, "centre_eV": -4.84, "lower_mark_eV": -5.9, "upper_mark_eV": -4.3}, "Br 4p": {"electrons_per_atom": 5.3, "centre_eV": -5.18, "lower_mark_eV": -6.3, "upper_mark_eV": -4.3}}, "shares_within_0.3_eV_of_the_valence_band_top_percent": {"La 5d": 72, "La 4f": 14, "Br 4p": 6, "the rest": 8}, "shares_within_0.3_eV_of_the_conduction_band_bottom_percent": {"La 5d": 70, "La 4f": 20, "Br 4p": 4, "the rest": 6}, "shares_of_the_highest_filled_state_percent": {"La 5d": 68, "La 4f": 20, "Br 4p": 5, "the rest": 7}, "shares_of_the_lowest_empty_state_percent": {"La 5d": 82, "La 4f": 9, "Br 4p": 3, "the rest": 5}}, "structure": {"cell": {"a": 16.972, "b": 4.109, "c": 11.086, "beta": 118.08}, "sites": [["La", "4i", 0.1005, 0, 0.4652], ["La", "4i", 0.3623, 0, 0.2084], ["H", "4i", 0.0643, 0, 0.6519], ["Br", "4i", 0.1563, 0, 0.0075], ["Br", "4i", 0.2575, 0, 0.3701], ["Br", "4i", 0.4515, 0, 0.762]], "relaxed_in": "r²SCAN+rVV10", "starting_structure": "a calculated one from the Alexandria database"}, "ground_state": {"method": "r²SCAN+rVV10", "program": "our DFT code", "energy_above_hull_meV_per_atom": 53, "magnetic_order": "antiferromagnetic"}, "notes_on_the_results": {"notes": ["The remaining notes are on the crystal's structure and ground state.", "Against the structure on which the magnetic orders were first compared, the lowest one's relaxation strains the crystal by up to 1.2% and shifts atoms by up to 0.10 Å.", "In r²SCAN+rVV10, a gap as narrow as this crystal's is often half the real one, or less."]}, "run_times": {"this_property": ["Our DFT code, r²SCAN+rVV10 single point with density of states (24 atoms, 63 k-points, 280-point k-mesh for the density of states, spin-polarised): 1.8 min on 16 vCPUs (AMD EPYC)."]}}